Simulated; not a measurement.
{"material": "amorphous Hf₅₀Lu₅₀ oxide", "nominal_atomic_percent": {"Hf": 18.18, "Lu": 18.18, "O": 63.64}, "how_its_cells_were_made": "The learned potential PET-MAD-S 1.6 cooled 6 melts of about 99 atoms (starting temperature 4300 to 4500 K) at 98 to 290 K/ps, with its pressure corrected to DFT's, to 45% of their starting temperature, and then to 300 K in a few ps. VASP, in r²SCAN+rVV10 without spin, then relaxed each glass's atoms and volume at 0 K. Springs kept the hot anions from pairing. So fast a quench leaves more disorder than a real glass has, and the composition may really crystallise or unmix.", "cell": "Number 1 of 6. One cell's values scatter about the glass's.", "atoms_in_the_cell": {"Hf": 18, "Lu": 18, "O": 63}, "structure": {"method": "A learned potential's quench, last relaxed in r²SCAN+rVV10 by our DFT code.", "cubic_cell_side_angstrom": 10.956, "positions_angstrom": {"Hf": [[10.49, 0.8, 1.61], [5.22, 5.04, 1.63], [7.46, 5.3, 9.71], [2.74, 4.17, 4.56], [5.4, 9.83, 5.7], [10.21, 8.77, 10.48], [1.04, 10.65, 7.25], [5.15, 2.8, 10.12], [1.69, 2.48, 9.6], [1.37, 5.61, 10.31], [5.29, 6.38, 6.41], [10.42, 5.49, 4.55], [6.88, 8.14, 10.67], [7.37, 4.65, 4.76], [8.05, 7.9, 5.27], [8.85, 2.64, 9.63], [2.71, 2.7, 1.57], [0.4, 1.81, 4.69]], "Lu": [[5.52, 8.02, 2.87], [9.3, 6.17, 1.48], [7.3, 0.04, 0.81], [4.52, 0.03, 9.08], [10.44, 9.09, 3.29], [2.42, 10.6, 0.49], [6.71, 2.39, 7.06], [2.06, 7.17, 2.06], [10.85, 3.98, 7.33], [2.78, 10.27, 3.68], [2.35, 7.35, 5.48], [5.13, 2.11, 3.32], [10.69, 7.6, 7.56], [8.84, 10.49, 7.27], [3.97, 7.83, 9.33], [8.02, 0.36, 4.17], [3.47, 1.55, 6.36], [8.21, 3.04, 2.16]], "O": [[2.62, 3.92, 10.86], [2.91, 9.67, 9.64], [6.28, 8.13, 6.49], [6.93, 3.39, 9.08], [1.53, 2.81, 3.31], [1.41, 5.75, 3.91], [5.59, 9.24, 9.59], [10.46, 0.72, 6.37], [3.65, 4.06, 2.77], [8.29, 1.39, 8.22], [6.35, 4.66, 6.57], [0.43, 5.97, 6.38], [6.42, 6.51, 4.5], [4.07, 8.63, 4.63], [9.7, 1.82, 3.29], [8.78, 8.27, 7.12], [6.43, 4.1, 2.96], [9.23, 9.67, 5.02], [8.64, 6.96, 10.47], [10.58, 9.77, 8.53], [6.98, 0.18, 6.22], [4.79, 2.12, 8.08], [8.73, 5.87, 5.71], [3.0, 9.12, 1.81], [4.33, 3.02, 5.11], [2.78, 6.82, 10.82], [1.29, 8.75, 6.71], [3.7, 7.13, 7.4], [6.14, 1.11, 10.35], [0.69, 0.11, 3.14], [0.26, 7.19, 9.54], [4.89, 2.89, 1.18], [9.47, 7.23, 3.71], [6.93, 1.26, 2.54], [10.73, 2.38, 9.02], [1.44, 8.42, 3.82], [4.08, 6.54, 2.3], [5.57, 4.76, 10.61], [6.19, 6.78, 9.21], [10.58, 7.98, 1.35], [1.48, 4.33, 8.69], [3.4, 1.48, 10.43], [6.82, 9.3, 4.15], [9.05, 10.42, 2.19], [2.11, 1.14, 8.15], [4.14, 10.47, 7.09], [8.35, 9.56, 10.41], [8.96, 1.67, 0.49], [3.36, 0.93, 2.23], [7.39, 2.61, 4.96], [8.37, 4.29, 0.35], [6.2, 9.25, 1.27], [6.67, 6.63, 1.36], [0.29, 10.3, 0.33], [1.04, 1.85, 0.58], [9.0, 4.73, 3.2], [0.4, 5.47, 1.04], [1.72, 3.0, 5.97], [4.6, 0.4, 4.57], [10.32, 3.59, 5.27], [9.15, 4.52, 8.64], [3.78, 5.72, 5.28], [1.87, 0.37, 5.45]]}}, "density": {"method": "The volume that VASP's r²SCAN+rVV10 gave after the learned potential's quench.", "known_error": "It was 4% from the measured density (root mean square) in 45 oxide glasses and dense films.", "g_per_cm3": 9.31}, "thermal_conductivity": {"method": "Calculated by the harmonic theory of Allen and Feldman, in r²SCAN+rVV10 without spin, by our plane-wave PAW DFT code. That relaxed the cell's atoms again at its volume, to 0.003 eV/Å, and found its force constants by perturbation theory, at 500 eV and Γ. They were interpolated to 4×4×4 wavevectors, with the long-ranged forces of the Born charges. A mode's diffusivity sums its couplings to the others by the heat flux, and we gave that sum's delta function a Gaussian's standard deviation of 1.1 meV, which is four spacings of the lower half of the modes. The modes have Bose–Einstein statistics, and the structure is frozen at every temperature. Anharmonicity, the long free paths of sound waves, any electrons' heat and a film's interfaces are left out.", "known_error": "It usually reads low, and it failed its check on films. For about 55 bulk oxide glasses at room temperature, it gave a median 0.8 of the measured value, and 0.65 to 1.1 for eight in ten. About a quarter of those were measured as diffusivities, which we multiplied by our own heat capacities. For 19 oxide and nitride films the median was 0.8 too, but that range was 0.5 to 1.6, and it predicted the changes between one laboratory's films no better than assuming none. In–Zn and In–Ga–Zn oxides read 0.45 to 0.75, and no oxide of Hf or Zr could be checked. Other temperatures are nearly unchecked, and the cold values can be much lower still, as Si₃N₄'s was at 100 K.", "at_300_k_w_per_m_k": 0.748, "along_x_y_and_z_at_300_k_w_per_m_k": [0.708, 0.835, 0.702], "by_temperature_w_per_m_k": {"100 K": 0.386, "150 K": 0.522, "200 K": 0.624, "250 K": 0.697, "300 K": 0.748, "400 K": 0.811, "500 K": 0.846, "600 K": 0.866}}, "dielectric_response": {"method": "Perturbation theory in r²SCAN+rVV10 by our DFT code, on a shifted 2×2×2 mesh, with the ions' part from the harmonic modes at Γ. One soft mode can dominate that part in a cell.", "known_error": "These weren't themselves checked against measurements. In 356 oxide cells both constants were a median 2% above those of a method in VASP, whose static constant erred by about 25% against measured oxides. That one was 1.6 to 1.8 times too high for five of nine films with much La or Zr, and only 0.4 to 0.6 of the four highest measured constants, those of Nb₂O₅, SrTa₂O₆, LaLuO₃ and a bismuth borate.", "electronic_dielectric_constant": 4.08, "static_dielectric_constant": 15.8, "mean_born_charges_e": {"Hf": 4.77, "Lu": 3.67, "O": -2.41}}, "notes_on_the_results": {"remarks": ["1 of the 6 melts showed Bragg peaks at first, and ended amorphous only when cooled again, faster."]}, "run_times": ["r²SCAN+rVV10 relaxation, perturbation theory with a field and Allen–Feldman sums in our DFT code (99 atoms): 885 s on 16 vCPUs (AMD EPYC)."]}